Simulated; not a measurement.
{"formula": "ZnO", "space_group": "P6_3mc", "property": "point defect", "of": {"defect": "Au on Zn's site"}, "method": {"name": "DD-RSH-CAM supercell at one k-point, with the atoms relaxed from where r²SCAN left them after a search in PBEsol, and corrected for its size, with r²SCAN's changes of energy in a larger supercell of 140 atoms", "program": "VASP 6.6.1, with our DFT code for the band gap and the permittivities, and pydefect 0.10.1 for the correction", "known_error": "Only four levels of V to Ni in semiconductors were checked, which were 0.5 eV from measured ones on average and up to 1.2; those tests had no larger supercell, no relaxation in the hybrid and no 4d or 5d guest. This method failed a later check on impurities of many sorts, though it would have passed without the cases in Ge. It missed 6 of 24 measured levels, and we allowed at most a fifth. With each missed one put at a band edge, it was off by 19% of the gap on average, and a guess of mid-gap by 28%. That leaves out 82 more, which it hadn't settled or hadn't been run for. Of the 17 in hosts other than Ge it missed 3, and was off by 14%, against that guess's 25%."}, "notes": ["Charges from +3 to −1 were calculated, in a supercell of 72 atoms whose images lie 9.7 Å apart. There, at one mean-value k-point, away from Γ, VASP relaxed 21 defect structures with PBEsol, and then, with r²SCAN, the best at each charge that the defect held. A relaxation stops, often at its first step in the second functional, once it is predicted to gain under 4 meV more in the first or 8 meV in the second, and that gain is counted. One that runs out of steps may have up to 50 meV left. The size correction (after Kumagai and Oba) uses a static permittivity of 8.8 to 9.7 by axis.", "Where Au has a partly filled d or f shell, its levels are less sure, since its starting structures and spins come from semilocal functionals, and a hybrid too can misplace such a shell.", "In our tests on nine oxides of Zn, Cd or main-group metals, DD-RSH-CAM's gap was always wider than the measured one, by 0.7 eV on average. So this gap may be too wide, and levels may lie nearer one edge or both than is given.", "Spin–orbit coupling is left out, though it is strong in the 5d shell of Au, so any level or spin that involves that shell is less sure.", "The remaining notes are on the crystal's structure and ground state.", "The gap of an oxide of Zn, Cd, In or tetravalent Sn in r²SCAN is often half the real one."], "caution": "Some of these results are doubtful; see the notes after them.", "values": {"host_band_gap_eV": 3.92, "stable_charges": [3, 1, 0, -1], "further_charges_may_be_stable": true, "transition_levels": [{"charges": "+3/+1", "above_valence_band_eV": 0.67, "below_conduction_band_eV": 3.25}, {"charges": "+1/0", "above_valence_band_eV": 1.18, "below_conduction_band_eV": 2.75}, {"charges": "0/-1", "above_valence_band_eV": 2.51, "below_conduction_band_eV": 1.42}], "capture_of_a_carrier": {"charge_before": -1, "captures": "hole", "zero_phonon_line_eV": 2.51, "relaxation_energy_eV": 0.8, "mean_phonon_energy_meV": 49, "huang_rhys_factor": null, "classical_barrier_to_nonradiative_capture_eV": 0.92, "emission_peak_if_radiative_eV": 1.71, "emission_width_at_300_K_eV": 0.54}}, "measured": ["Measured on ZnO (P63mc): defect level above the valence band 0.45 eV (for Au, acceptor, photoluminescence).", "Measured on ZnO (P63mc): defect level above the valence band 450 meV (for Au, acceptor, approximate).", "Measured on ZnO (P63mc): defect level above the valence band 450 meV, or 0.45 eV (for Au, acceptor, approximate)."], "structure": {"cell": {"a": 3.235, "c": 5.212}, "sites": [["Zn", "2b", "1/3", "2/3", 0], ["O", "2b", "1/3", "2/3", 0.3795]], "relaxed_in": "r²SCAN", "starting_structure": "a measured one from the Crystallography Open Database"}, "ground_state": {"method": "r²SCAN", "program": "our DFT code", "energy_above_hull_meV_per_atom": 0, "magnetic_order": "none"}, "notes_on_the_results": {"notes": ["VASP then relaxed the perfect cell and five of the defect's structures in DD-RSH-CAM, on the same lattice. The perfect cell's atoms moved by up to 0.01 Å, which gained 0.01 eV, and the defect's structures were given the same moves beforehand. The valence-band top is the perfect cell's highest level, moved by r²SCAN's step from its k-point to the true top, and the gap of 3.9 eV is DD-RSH-CAM's by our DFT code. DD-RSH-CAM's share of exact exchange falls from 100% at short range to 23% at long range, which is the inverse of the crystal's electronic permittivity, and is half way between at 0.3 Å.", "With r²SCAN, VASP also relaxed the states that are stable or nearly so in a larger supercell, of 140 atoms whose images lie 12.4 Å apart, and corrected them likewise. That changed their energies by +0.06 eV at +1, +0.02 eV at 0 and −0.05 eV at −1. DD-RSH-CAM wasn't run in that cell, and its energies at those charges are given the same changes.", "As the Fermi level rises through the gap, the defect's charge goes from +3 to +1, then 0, then −1. (+3/+1) lies 0.67 eV above the valence-band top and 3.25 eV below the conduction-band bottom. It takes more than one electron at once (negative U), and there the charge +2 lies 0.59 eV higher. (+1/0) lies 1.18 eV above the valence-band top and 2.75 eV below the conduction-band bottom. (0/−1) lies 2.51 eV above the valence-band top and 1.42 eV below the conduction-band bottom.", "Counting from the valence-band top, the study from r²SCAN's energies, in HSE06's gap of 2.5 eV, has (+1/0) at 0.83 eV; (0/−1) at 1.64 eV. That puts (+1/0) 1.70 eV and (0/−1) 0.88 eV below HSE06's conduction-band bottom.", "At a charge of +1, it has 4 O at 1.95 to 2.23 Å, where Zn had 4 O at 1.97 Å, and lies 0.5 Å off the site. At a charge of 0, with one unpaired electron and 73% of the atoms' spin on one Au and one O, it has 4 O at 2.03 to 2.48 Å, where Zn had 4 O at 1.97 Å, and lies 0.5 Å off the site. At a charge of −1, it has 2 O at 2.07 Å, where Zn had 4 O at 1.97 Å (of which 2 O are now 2.57 Å away), and lies 0.7 Å off the site. At a charge of +3, it has 4 O at 1.95 to 2.12 Å, where Zn had 4 O at 1.97 Å (of which 1 O is now 2.91 Å away), and lies 1.2 Å off the site, and one O atom has moved 1.8 Å towards the defect's site, and two O have formed a bond of 1.42 Å.", "The defect's own relaxation in DD-RSH-CAM gained 0.20 eV at +3, 0.17 eV at +2, 0.25 eV at +1, 0.13 eV at 0 and 0.05 eV at −1.", "At a charge of −1 the defect can capture a hole from the valence-band top, which frees 2.51 eV. The atoms then move, by 11.4 amu^½ Å in mass-weighted distance, and give 0.80 eV to phonons, so the emission peaks at 1.71 eV. Of that relaxation, 0.25 eV is the correction for the cell's size, mostly for the ions' polarisation beyond it. The motion and its forces are only those within the cell. By the forces that set off that motion, the phonons' mean energy is 49 meV, and so the Huang–Rhys factor is 16. That makes the band 0.47 eV wide at half its height in the cold, and 0.54 eV at 300 K. The two states' parabolas cross 0.92 eV up, which is the classical barrier to capture without light. Any error in DD-RSH-CAM's gap passes into these energies. Stiff modes rule the phonons' mean energy, and far softer ones the atoms' motion, so that Huang–Rhys factor can't be trusted. This isn't the light of a transition within Au's own d or f shells, which wasn't calculated. This hybrid's light wasn't checked against measurement.", "No charge more positive than +3 was calculated, though it may reach one, so a level may be missing. Each charge's spin was chosen at a k-point that splits degenerate levels, and in PBEsol unless another came close there, so a higher one may be the true one. Only the nearest neighbours are listed, so longer bonds may be left out.", "The functionals r²SCAN, HSE06 and DD-RSH-CAM agree that this defect can turn positive (a donor level) or negative (an acceptor level), but not on its charges: in r²SCAN and HSE06 it is stable at a charge of +1, 0 and −1; in DD-RSH-CAM at +3, +1, 0 and −1. A level counts here however deep it is, and needn't dope the crystal. Further charges may be stable in DD-RSH-CAM. Of the levels that can be compared, (+1/0) differs most: r²SCAN, HSE06 and DD-RSH-CAM put it 33%, 20% and 30% of the way up their gaps, and differ by 13% of the gap. These results aren't independent: each hybrid starts from r²SCAN's structures and spins and tries no other charge, and r²SCAN takes HSE06's band edges.", "Across a series of dopants on Zn's site in this crystal, r²SCAN and HSE06 mostly agree on the trend of the levels that both give as values. Among 14 dopants, 63 pairs of those levels have the same charges and lie at least 5% of the gap apart in some functional, and both put 62 of these pairs in the same order. That leaves out any level that one of them doesn't settle, on which they may agree less. On whether a dopant can turn positive, negative, both or neither anywhere in the gap, they agree for 13 of the 13 whose stable charges both give. DD-RSH-CAM has too few of those levels to be compared."]}, "run_times": {"this_property": ["Our DFT code, r²SCAN DFPT permittivity and Born charges with their ground state (4 atoms, 600 k-points, further k-points of its own for the field's response): 21 s on 4 vCPUs (Intel Xeon).", "Our DFT code, RPA@r²SCAN dielectric matrix at one q-point with its ground state (4 atoms, 18 k-points, 424 empty bands, 150 eV screening cutoff): 4 s on 4 vCPUs (Intel Xeon).", "Our DFT code, DD-RSH-CAM single point (4 atoms, 405 k-points): 11 s on 16 vCPUs (Intel Xeon).", "Our DFT code, DD-RSH-CAM's screened stand-in single point with band energies (4 atoms, 405 k-points, bands at 1 k-point): 10 s on 16 vCPUs (Intel Xeon).", "Our DFT code, r²SCAN single point (4 atoms, 245 k-points): 4 s on 4 vCPUs (Intel Xeon Platinum 8488C).", "Our DFT code, HSE06 single point with band energies (4 atoms, 405 k-points, bands at 1 k-point): 16 s on 16 vCPUs (AMD EPYC).", "Our DFT code, r²SCAN single point with band energies (4 atoms, 486 k-points, bands at 4 k-points): 6 s on 4 vCPUs (Intel Xeon Platinum 8488C).", "Our DFT code, r²SCAN DFPT Γ-point phonons, permittivity and Born charges with their ground state (4 atoms, 600 k-points, further k-points of its own for the field's response): 44 s on 4 vCPUs (Intel Xeon).", "pydefect, finite-size charge corrections, 29 runs: 2 to 4 s each on 4 vCPUs, summing to 66 s.", "Its runs, timed or not, include those on the perfect crystal, and the semilocal search for the defect's structures."]}}